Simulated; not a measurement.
{"formula": "Sb2S3", "space_group": "Pnma", "property": "a dopant's or impurity's charge states, levels and formation energy", "of": {"defect": "interstitial Ar"}, "series": ["Guests between the atoms in Sb2S3 (Pnma)", "Ar between the atoms in different crystals"], "results": {"r²SCAN+rVV10": {"method": {"name": "r²SCAN+rVV10 supercell at one k-point, searched from several starting structures in PBEsol, corrected for its size, and set against HSE06's band edges, with the energies of the states that are stable or nearly so from a larger supercell of 120 atoms at four k-points", "program": "VASP 6.6.1 for the supercells and the alignment of the band edges, and our DFT code for the host's permittivities, gap in HSE06 and competing phases, with our own scripts for the search, the relaxations and the size correction", "known_error": "As it's run here, against 10 measured levels of interstitials (all in Si or Ge), this method was 0.08 eV off on average, or 7% of the gap (18% at worst), where guessing mid-gap is 27% off. Any that it didn't find in the gap (2) count as at its edge. That passed our mark. The tests of the method as it's run here weren't blind: the calculation, and our rules for which values count, were refined after results on those cases had been seen, though nothing was fitted to them. Formation energies were checked only for 8 interstitial 3d metals in Si, and were 0.43 eV (16%) from measured ones on average, and mostly too low.", "formation_energies": "They are VASP's, all lowered by 0.02 eV, which is our DFT code's difference from it on single points at a charge of 0, each with its own elements. That is because VASP's PAW files here are lighter."}, "values": {"host_band_gap_in_HSE06_eV": 1.83, "stable_charges": [2, 0, -2], "further_charges_may_be_stable": true, "transition_levels": [{"charges": "+2/0", "above_valence_band_eV": 0.72, "below_conduction_band_eV": 1.11}, {"charges": "0/-2", "above_valence_band_eV": 1.57, "below_conduction_band_eV": 0.26}], "formation_energy_with_fermi_level_at_valence_band_top_eV": {"+2": 0.34, "+1": 2.04, "0": 1.78, "-2": 4.91}, "formation_energy_with_fermi_level_in_mid_gap_eV": 1.78, "growth_for_these_energies": {"favours_the_defect": "most", "chemical_potentials_from_elements_at_0_K_eV": {"Ar": 0.0}, "in_equilibrium_with": ["elemental Ar"]}}, "bader_charges": {"method": "Bader's partition of r²SCAN+rVV10's density in our DFT code, on VASP's structures and spins, in units of e. They are usually much smaller than formal charges.", "by_the_cell's_charge": {"+2": {"guest": -0.04, "nearest_neighbours": [{"element": "Sb", "count": 3, "mean_charge": 1.29, "in_the_perfect_crystal": 1.28}, {"element": "S", "count": 6, "mean_charge": -0.75, "in_the_perfect_crystal": -0.85}]}, "0": {"guest": -0.07, "nearest_neighbours": [{"element": "Sb", "count": 3, "mean_charge": 1.28, "in_the_perfect_crystal": 1.28}, {"element": "S", "count": 6, "mean_charge": -0.85, "in_the_perfect_crystal": -0.85}]}, "−2": {"guest": -0.07, "nearest_neighbours": [{"element": "Sb", "count": 3, "mean_charge": 1.25, "in_the_perfect_crystal": 1.28}, {"element": "S", "count": 6, "mean_charge": -0.87, "in_the_perfect_crystal": -0.85}]}}}, "second_code": {"method": "Our DFT code repeated the stable states in r²SCAN+rVV10 as single points on VASP's structures and spins, with its own PAW files and its own energies of the elements. It then searched each for a lower electronic state, with the spin free and the atoms held. The structures, the band edges, any change in a larger supercell and any hydrogen-like estimate are taken from the first calculation, so those aren't checked.", "levels_above_valence_band": {"(+2/0)": {"VASP_eV": 0.72, "dft_eV": 0.71, "difference_as_percent_of_the_gap": -0.3}}, "formation_energy_from_the_elements_in_mid_gap": {"VASP_eV": 1.8, "dft_eV": 1.78, "difference_as_percent": -1.2}, "search_by_charge": {"+2": "It found no state more than 0.05 eV lower.", "0": "It found no state more than 0.05 eV lower.", "−2": "It found no state more than 0.05 eV lower."}}}, "HSE06": {"method": {"name": "HSE06 supercell at one k-point, with the atoms relaxed from where r²SCAN+rVV10 left them after a search in PBEsol, and corrected for its size, with r²SCAN+rVV10's changes of energy in a larger supercell of 120 atoms at four k-points", "program": "Our DFT code, after the semilocal runs in VASP 6.6.1, with our own scripts for the search, the relaxations and the size correction", "known_error": "As it's run here, against 9 measured levels of interstitials (all in Si or Ge), this method was 0.13 eV off on average, or 12% of the gap (28% at worst), where guessing mid-gap is 26% off. Any that it didn't find in the gap (2) count as at its edge. That missed our pass mark, since it lacked over a fifth of the levels. It gave no value for 1 more. The tests of the method as it's run here weren't blind: the calculation, and our rules for which values count, were refined after results on those cases had been seen, though nothing was fitted to them."}, "values": {"host_band_gap_eV": 1.84, "stable_charges": null, "transition_levels": [{"charges": "+2/0", "above_valence_band_eV": null, "below_conduction_band_eV": null}, {"charges": "0/-2", "above_valence_band_eV": null, "below_conduction_band_eV": null}]}}, "DD-RSH-CAM": {"method": {"name": "DD-RSH-CAM supercell at one k-point, with the atoms relaxed from where r²SCAN+rVV10 left them after a search in PBEsol, and corrected for its size, with r²SCAN+rVV10's changes of energy in a larger supercell of 120 atoms at four k-points", "program": "Our DFT code, after the semilocal runs in VASP 6.6.1, with our own scripts for the search, the relaxations and the size correction", "known_error": "As it's run here, against 9 measured levels of interstitials (all in Si or Ge), this method was 0.23 eV off on average, or 20% of the gap (54% at worst), and mostly too high, where guessing mid-gap is 26% off. Any that it didn't find in the gap (2) count as at its edge. That missed our pass mark, since it lacked over a fifth of the levels. It gave no value for 1 more. The tests of the method as it's run here weren't blind: the calculation, and our rules for which values count, were refined after results on those cases had been seen, though nothing was fitted to them."}, "values": {"host_band_gap_eV": 1.81, "stable_charges": null, "transition_levels": [{"charges": "+2/0", "above_valence_band_eV": null, "below_conduction_band_eV": null}, {"charges": "0/-2", "above_valence_band_eV": null, "below_conduction_band_eV": null}]}}}, "agreement": "This defect has settled charges or levels only in r²SCAN+rVV10, so no other functional confirms them.", "formation_energy_from_the_elements_in_mid_gap": {"about": "The guest comes from its element at 0 K, and any atom that it replaces returns to its own, so no compound limits their chemical potentials. The Fermi level is in the middle of HSE06's gap, and each method has its own lowest charge there. The elements have r²SCAN's structures and magnetic orders in each method, but for weak moments and moves worth under 0.05 eV, and any change that r²SCAN found in a larger supercell is added in each. Unless it's noted otherwise, the r²SCAN and rev-vdW-DF2 values are VASP's, shifted by our DFT code's difference from it on single points in r²SCAN. The HSE06 value comes from the same code and supercells as its levels, with no dispersion forces. The rev-vdW-DF2 value comes from single points in VASP on r²SCAN's structures and spins, at each charge within 0.5 eV of the lowest in r²SCAN. HSE06's and rev-vdW-DF2's formation energies haven't been checked against measurements.", "r²SCAN+rVV10": {"program": "VASP, shifted towards our DFT code", "charge": 0, "energy_eV": 1.78}, "HSE06": {"no_value": "It isn't settled in this method."}, "rev-vdW-DF2": {"program": "VASP, shifted towards our DFT code", "charge": 0, "energy_eV": 1.81}, "agreement": {"on_the_sign": "they agree", "spread_eV": 0.03, "spread_as_percent_of_the_mean_size": 2}}, "explaining_quantities": {"about": "These are for the first supercell, and the charges that came out stable, except those whose energy is only an estimate. Each functional relaxes from the last one's structure, and stops once it's predicted to gain under 8 meV more (16 in r²SCAN, after its first step), so distances may be a few hundredths of an Å off its own minimum, or still the last one's. One k-point can split bonds that should be equal, by as much as 6% for a soft centre in a narrow gap, and so a splitting of that size doesn't show a real distortion. A guest's move off its site may be false too. Orbitals are Kohn–Sham ones at the supercell's one k-point, which misses the band edges, and count from that functional's own valence-band top with no correction for the cell's charge, so they aren't transition levels. The nearest atoms needn't all be bonded.", "host_band_edges_on_r²SCAN+rVV10's_structure_with_the_mean_potentials_aligned": {"r²SCAN+rVV10": {"valence_band_top_eV": 0.0, "conduction_band_bottom_eV": 1.45}, "HSE06": {"valence_band_top_eV": -0.23, "conduction_band_bottom_eV": 1.6}}, "host_static_permittivity_in_r²SCAN_principal_values": [11.1, 76.5, 126.2], "r²SCAN+rVV10": {"moments_and_shares": "within VASP's atomic spheres", "by_charge": {"+2": {"nearest_atoms_Å": {"S": [3.09, 3.21, 3.25, 3.38, 3.53, 3.7, 3.83], "Sb": [3.16, 3.45, 3.47, 3.82, 3.82]}, "largest_move_of_a_host_atom_Å": 2.56, "the_cell's_moment_μB": 0, "highest_filled_orbital": {"eV": -0.02, "percent_on_the_guest": 0}, "lowest_empty_orbital": {"eV": 1.54, "percent_on_the_guest": 0}}, "0": {"nearest_atoms_Å": {"S": [2.92, 2.93, 3.0, 3.07, 3.09, 3.29], "Sb": [3.0, 3.01, 3.02]}, "largest_move_of_a_host_atom_Å": 0.3, "the_cell's_moment_μB": 0, "highest_filled_orbital": {"eV": -0.12, "percent_on_the_guest": 0}, "lowest_empty_orbital": {"eV": 1.74, "percent_on_the_guest": 0}}, "-2": {"nearest_atoms_Å": {"S": [2.95, 2.95, 2.98, 3.11, 3.14, 3.38], "Sb": [3.03, 3.05, 3.07]}, "largest_move_of_a_host_atom_Å": 0.55, "the_cell's_moment_μB": 0, "highest_filled_orbital": {"eV": 0.61, "percent_on_the_guest": 0}, "lowest_empty_orbital": {"eV": 1.67, "percent_on_the_guest": 0}}}}, "HSE06": {"moments_and_shares": "Hirshfeld's and Voronoi's, in our DFT code", "by_charge": {"+2": {"is_settled": false, "nearest_atoms_Å": {"S": [3.12, 3.23, 3.27, 3.38, 3.55, 3.72, 3.82], "Sb": [3.17, 3.46, 3.49, 3.83, 3.83]}, "largest_move_of_a_host_atom_Å": 2.59, "the_cell's_moment_μB": 0, "highest_filled_orbital": {"eV": -0.05, "percent_on_the_guest": 0}, "lowest_empty_orbital": {"eV": 1.97, "percent_on_the_guest": 0}}, "0": {"is_settled": false, "nearest_atoms_Å": {"S": [2.93, 2.93, 3.01, 3.09, 3.11, 3.3], "Sb": [3.01, 3.02, 3.04]}, "largest_move_of_a_host_atom_Å": 0.3, "the_cell's_moment_μB": 0, "highest_filled_orbital": {"eV": -0.18, "percent_on_the_guest": 0}, "lowest_empty_orbital": {"eV": 2.18, "percent_on_the_guest": 0}}, "-2": {"is_settled": false, "nearest_atoms_Å": {"S": [2.95, 2.96, 2.99, 3.14, 3.17, 3.42], "Sb": [3.05, 3.1, 3.1]}, "largest_move_of_a_host_atom_Å": 0.56, "the_cell's_moment_μB": 0, "highest_filled_orbital": {"eV": 0.58, "percent_on_the_guest": 0}, "lowest_empty_orbital": {"eV": 2.1, "percent_on_the_guest": 0}}}}, "DD-RSH-CAM": {"moments_and_shares": "Hirshfeld's and Voronoi's, in our DFT code", "by_charge": {"+2": {"is_settled": false, "nearest_atoms_Å": {"S": [3.12, 3.22, 3.26, 3.39, 3.55, 3.71, 3.83], "Sb": [3.18, 3.46, 3.49, 3.82, 3.83]}, "largest_move_of_a_host_atom_Å": 2.59, "the_cell's_moment_μB": 0, "highest_filled_orbital": {"eV": -0.06, "percent_on_the_guest": 0}, "lowest_empty_orbital": {"eV": 1.95, "percent_on_the_guest": 0}}, "0": {"is_settled": false, "nearest_atoms_Å": {"S": [2.93, 2.93, 3.0, 3.08, 3.1, 3.3], "Sb": [3.01, 3.02, 3.04]}, "largest_move_of_a_host_atom_Å": 0.3, "the_cell's_moment_μB": 0, "highest_filled_orbital": {"eV": -0.19, "percent_on_the_guest": 0}, "lowest_empty_orbital": {"eV": 2.16, "percent_on_the_guest": 0}}, "-2": {"is_settled": false, "nearest_atoms_Å": {"S": [2.96, 2.96, 2.98, 3.13, 3.16, 3.39], "Sb": [3.04, 3.07, 3.09]}, "largest_move_of_a_host_atom_Å": 0.55, "the_cell's_moment_μB": 0, "highest_filled_orbital": {"eV": 0.62, "percent_on_the_guest": 0}, "lowest_empty_orbital": {"eV": 2.09, "percent_on_the_guest": 0}}}}}, "structure": {"host": {"relaxed_in": "r²SCAN+rVV10", "relaxed_by": "our DFT code", "cell": {"a": 11.467, "b": 3.841, "c": 11.223}, "sites": [["Sb", "4c", 0.029, 0.25, 0.1735], ["Sb", "4c", 0.3524, 0.25, 0.9652], ["S", "4c", 0.0497, 0.25, 0.6223], ["S", "4c", 0.2047, 0.25, 0.3092], ["S", "4c", 0.3759, 0.25, 0.561]], "starting_structure": "a calculated one from the Materials Project"}, "defect_in_r²SCAN+rVV10": {"supercell_vectors_Å": [[0.0, 0.0, -11.223], [0.0, -11.467, 0.0], [-11.522, 0.0, 0.0]], "the_16_nearest_atoms_from_the_guest_by_charge_Å": {"+2": [["S", -3.0, 0.33, 0.67], ["Sb", 1.69, -1.22, 2.37], ["S", 1.3, 2.37, -1.74], ["S", 1.4, -1.54, -2.5], ["S", 3.31, -0.58, 0.33], ["Sb", -0.59, 3.36, 0.55], ["Sb", -0.48, -2.97, -1.72], ["S", -0.64, 1.54, 3.11], ["S", -2.32, -1.48, -2.47], ["Sb", -2.42, -1.07, 2.75], ["Sb", -0.6, 1.24, -3.56], ["S", 1.4, -3.36, 1.18], ["S", -2.54, 2.4, -1.75], ["S", -2.35, -3.11, 1.31], ["Sb", 3.29, -2.72, -1.2], ["Sb", 3.26, 3.26, 0.55]], "0": [["S", -2.05, -2.03, -0.46], ["S", 2.06, -2.03, -0.45], ["S", -0.01, 1.2, -2.75], ["Sb", -1.98, 2.22, -0.41], ["Sb", 2.01, 2.2, -0.4], ["Sb", 0.02, -2.72, 1.32], ["S", 1.96, 0.19, 2.35], ["S", -2.0, 0.17, 2.35], ["S", 0.02, 3.15, 0.94], ["Sb", -0.02, 1.27, 3.55], ["S", -0.01, -2.72, -3.17], ["S", 3.82, 1.13, -2.59], ["Sb", -1.91, -0.01, -4.35], ["Sb", 1.9, -0.01, -4.36], ["S", -3.82, 1.12, -2.6], ["Sb", -3.86, -2.54, 1.25]], "-2": [["S", -2.08, -2.07, -0.32], ["S", 2.23, -1.92, -0.3], ["S", 0.04, 1.29, -2.68], ["Sb", -1.92, 2.32, -0.32], ["Sb", 0.16, -2.7, 1.41], ["Sb", 2.06, 2.25, -0.34], ["S", -1.93, 0.32, 2.42], ["S", 2.0, 0.32, 2.4], ["S", 0.08, 3.23, 1.01], ["Sb", 0.06, 1.4, 3.64], ["S", 0.22, -2.4, -3.2], ["Sb", -1.85, 0.11, -4.28], ["Sb", 1.94, -0.15, -4.24], ["S", -3.77, 1.23, -2.55], ["Sb", -3.78, -2.44, 1.44], ["Sb", 2.05, -3.68, -2.19]]}}}, "notes": {"on all the methods": ["Where this defect is positive or negative, the Ar atom itself probably stays neutral, and the carriers lie mostly on the host's atoms, so those levels aren't Ar's own. It wasn't tested whether the same distortion would hold them without the Ar, and no barrier to it was calculated.", "Charges from +2 to −2 were calculated, in a supercell of 60 atoms whose images lie 11.2 Å apart. There, at one mean-value k-point, away from Γ, VASP relaxed 114 defect structures with PBEsol, and then, with r²SCAN+rVV10, the best at each charge that the defect held. A relaxation stops, often at its first step in the second functional, once it is predicted to gain under 4 meV more in the first or 8 meV in the second (16 after its first step), and that gain is counted. One that runs out of steps may have up to 50 meV left. The size correction (after Kumagai and Oba) uses a static permittivity of 11 to 126 by axis. Of the structures in PBEsol, 72 began from random places, at charges of +2, 0 and −2, and seven of these came to no usable end. An earlier best structure at each such charge was also relaxed further in PBEsol, towards a tolerance of 0.2 meV. Where PBEsol left other forms near the best there, the lowest few were relaxed in r²SCAN+rVV10 too. Last, three in PBEsol began from the best structure of a nearby charge. That stage, with its finds carried to nearby charges, lowered the first supercell's own state by 0.05 eV at +2 and 0.15 eV at −2. Since the first supercell's size can decide between close structures, three more of them, at a charge of −2, were relaxed in r²SCAN+rVV10 in a larger one too. No clearly lower state came of that.", "At a charge of −2 at least one starting structure didn't settle, or moved atoms too far out for this cell, and is left out.", "Only its likeliest places and some random ones were calculated, so a lower one may have been missed.", "A guest that takes a host atom's site, and leaves that atom between the others, can count as this defect too, but the search often misses such forms. The values aren't compared with those of the two as separate defects, which may cost less.", "At a charge of +2 it has pushed one S so far that it may have taken that atom's site, and left that atom as the interstitial. The two may then cost less apart.", "Only the nearest neighbours are listed, so longer bonds may be left out.", "Every value leaves out spin–orbit coupling, which in r²SCAN+rVV10 narrows the host's gap by 0.06 eV (4%).", "The host was relaxed with its symmetry kept. On a coarser k-mesh that both codes took, VASP's gap with the supercell's PAW files differs from our DFT code's in HSE06 by −0.042 eV (−2.3%), and in DD-RSH-CAM by −0.082 eV (−4.5%). The conduction-band bottom is set by our DFT code's gap, so depths below it from VASP's cells would change by as much against VASP's own.", "DD-RSH-CAM's share of exact exchange comes from the electronic permittivity in r²SCAN, and wasn't made self-consistent. Fitted to the screening in the random-phase approximation on r²SCAN's bands, its inverse range is 1.24 Å⁻¹.", "The search can still miss a lower structure. In 91 settled defects of a random sample, twelve further random starting structures at each charge that they held lowered the least energy at some Fermi level by over 0.1 eV in 11, in r²SCAN's first supercell. The median of those falls was 0.4 eV (17% of the gap), and the largest 1.9 eV. Counting unstable charges too, 27 of 424 states fell by over 0.1 eV. This record's search had one more round than was tested there, and how often that still misses a structure wasn't measured.", "At a charge of +2 and −2, the search's last stage replaced its earlier state, for a gain of under 0.5 eV. That earlier state could still be the lower in a larger supercell or a hybrid.", "To scale any error here, 0.1 eV is 5.5% of this crystal's gap in HSE06. The tests and other runs of ours that the methods' notes cite mostly used earlier builds of the programs."], "on r²SCAN+rVV10": ["Aligned by the mean electrostatic potential, HSE06's valence-band top lies 0.23 eV below r²SCAN+rVV10's, and its conduction-band bottom 0.15 eV above r²SCAN+rVV10's, whose gap is 1.45 eV with the supercell's settings. Unless it is said below, a deep level stays put while those edges move, so its depth changes by that edge's shift.", "With r²SCAN+rVV10, VASP also relaxed the states that are stable or nearly so in a larger supercell, of 120 atoms whose images lie 16.0 Å apart, and corrected them likewise. That changed their energies by −0.03 eV at +2, −0.01 eV at +1, −0.03 eV at 0 and +0.08 eV at −2. In that cell they and the perfect crystal were last relaxed with four k-points in place of one, which by itself changed their energies by up to 0.01 eV. The results include those changes, while the structures are the first cell's. Any other charge takes the change of the nearest one that was repeated. Counting from the valence-band top, the first cell alone gave (+2/0) at 0.72 eV; (0/−2) unsettled at 1.51 eV.", "The level (+2/0) takes more than one electron at once (negative U), and there the charge +1 lies 0.98 eV higher. The level (0/−2) is where those two charges cross, but the charge −1 may be stable between them, since its hole might trap itself in so polar a crystal, and no distortion that would trap it was calculated. The charge of 0 may not be stable at all, since the state at a charge of −1 may lie lower.", "At a charge of 0, it has 6 S at 2.92 to 3.29 Å and 3 Sb at 3.01 Å. At a charge of +2, it has 6 S at 3.09 to 3.70 Å and 3 Sb at 3.16 to 3.47 Å, and one S atom has moved 2.6 Å away from it, and two S have formed a bond of 2.03 Å. At a charge of −2, it has 6 S at 2.95 to 3.38 Å and 3 Sb at 3.03 to 3.07 Å.", "These further numbers aren't settled. With a calculated band mass of 0.66 free-electron masses, a hydrogen-like model would bind the hole at a charge of −1 by roughly 0.016 eV.", "The supercell's shape and volume were held, and the strain around this Ar reaches its images, so the formation energies may be too high or too low.", "The chemical potentials rest on energies at 0 K in r²SCAN+rVV10, by our DFT code, of the elements, the host and any competing phases, each relaxed within its symmetry and searched for lower magnetic states in small cells. Those phases were picked from lists of known and predicted crystals by earlier calculations and learned potentials' estimates, so one may have been missed. Unmeasured cells that seem to be only the host with a little of the guest weren't counted."], "on HSE06": ["Our DFT code then relaxed the perfect cell and four of the defect's structures in HSE06, on the same lattice but without dispersion forces. The perfect cell's atoms moved by up to 0.03 Å, which gained 0.14 eV, and the defect's structures were given the same moves beforehand. The valence-band top and the gap of 1.84 eV are HSE06's by our DFT code for the crystal's own cell, whose atoms were relaxed likewise, but on a k-mesh and with its symmetry kept. That widened the gap by 0.01 eV.", "At each structure's end our DFT code searched for a lower electronic state, with the net spin free. The atoms were held in that search, so it can miss a state that is lower only once they have moved. For the states that count it found none more than 0.03 eV lower.", "With r²SCAN+rVV10, VASP also relaxed the states that are stable or nearly so in a larger supercell, of 120 atoms whose images lie 16.0 Å apart, and corrected them likewise. That changed their energies by −0.03 eV at +2, −0.01 eV at +1, −0.03 eV at 0 and +0.08 eV at −2. In that cell they and the perfect crystal were last relaxed with four k-points in place of one, which by itself changed their energies by up to 0.01 eV. HSE06 wasn't run in that cell, and its energies at those charges are given the same changes. Any other charge takes the change of the nearest one that was repeated.", "As the Fermi level rises through the gap, the defect's charge seems to go from +2 to 0, then −2. (+2/0) isn't settled, and came out 0.70 eV above the valence-band top and 1.14 eV below the conduction-band bottom. It takes more than one electron at once (negative U), and there the charge +1 lies 1.01 eV higher. (0/−2) isn't settled: at a charge of −1, its hole might trap itself in so polar a crystal, and no distortion that would trap it was calculated. Whatever that state's energy, the charges 0 and −2 cross 1.61 eV above the valence-band top and 0.23 eV below the conduction-band bottom. The charge of 0 may not be stable at all, since the state at a charge of −1 may lie lower.", "Counting from the valence-band top, the study from r²SCAN+rVV10's energies, in HSE06's gap of 1.83 eV on r²SCAN's structure, has (+2/0) at 0.72 eV; (0/−2) unsettled at 1.57 eV.", "At a charge of 0, it has 6 S at 2.93 to 3.30 Å and 3 Sb at 3.01 to 3.04 Å. At a charge of +2, it has 6 S at 3.12 to 3.72 Å and 3 Sb at 3.17 to 3.49 Å, and one S atom has moved 2.6 Å away from it, and two S have formed a bond of 2.02 Å. At a charge of −2, it has 6 S at 2.95 to 3.42 Å and 3 Sb at 3.05 to 3.10 Å.", "The defect's own relaxation in HSE06 gained 0.04 eV at +2, 0.07 eV at +1, 0.02 eV at 0 and 0.08 eV at −2."], "on DD-RSH-CAM": ["Our DFT code then relaxed the perfect cell and four of the defect's structures in DD-RSH-CAM, on the same lattice but without dispersion forces. The perfect cell's atoms moved by up to 0.03 Å, which gained 0.10 eV, and the defect's structures were given the same moves beforehand. The valence-band top and the gap of 1.81 eV are DD-RSH-CAM's by our DFT code for the crystal's own cell, whose atoms were relaxed likewise, but on a k-mesh and with its symmetry kept. That widened the gap by 0.01 eV. DD-RSH-CAM's share of exact exchange falls from 100% at short range to 9% at long range, which is the inverse of the crystal's electronic permittivity, and is half way between at 0.4 Å.", "At each structure's end our DFT code searched for a lower electronic state, with the net spin free. The atoms were held in that search, so it can miss a state that is lower only once they have moved. For the states that count it found none more than 0.03 eV lower.", "With r²SCAN+rVV10, VASP also relaxed the states that are stable or nearly so in a larger supercell, of 120 atoms whose images lie 16.0 Å apart, and corrected them likewise. That changed their energies by −0.03 eV at +2, −0.01 eV at +1, −0.03 eV at 0 and +0.08 eV at −2. In that cell they and the perfect crystal were last relaxed with four k-points in place of one, which by itself changed their energies by up to 0.01 eV. DD-RSH-CAM wasn't run in that cell, and its energies at those charges are given the same changes. Any other charge takes the change of the nearest one that was repeated.", "As the Fermi level rises through the gap, the defect's charge seems to go from +2 to 0, then −2. (+2/0) isn't settled, and came out 0.71 eV above the valence-band top and 1.10 eV below the conduction-band bottom. It takes more than one electron at once (negative U), and there the charge +1 lies 1.02 eV higher. (0/−2) isn't settled: at a charge of −1, its hole might trap itself in so polar a crystal, and no distortion that would trap it was calculated. Whatever that state's energy, the charges 0 and −2 cross 1.60 eV above the valence-band top and 0.22 eV below the conduction-band bottom. The charge of 0 may not be stable at all, since the state at a charge of −1 may lie lower.", "Counting from the valence-band top, the study from r²SCAN+rVV10's energies, in HSE06's gap of 1.8 eV, has (+2/0) at 0.72 eV; (0/−2) unsettled at 1.57 eV. That puts (+2/0) 1.11 eV below HSE06's conduction-band bottom.", "At a charge of 0, it has 6 S at 2.93 to 3.30 Å and 3 Sb at 3.01 to 3.04 Å. At a charge of +2, it has 6 S at 3.12 to 3.71 Å and 3 Sb at 3.18 to 3.49 Å, and one S atom has moved 2.6 Å away from it, and two S have formed a bond of 2.02 Å. At a charge of −2, it has 6 S at 2.96 to 3.39 Å and 3 Sb at 3.04 to 3.09 Å.", "The defect's own relaxation in DD-RSH-CAM gained 0.03 eV at +2, 0.05 eV at +1, 0.02 eV at 0 and 0.04 eV at −2."]}, "run_times": ["HSE06 single point, with a search for lower states, in our DFT code (60 atoms): 154 s on 8 vCPUs (AMD EPYC).", "HSE06 relaxation, with a search for lower states, in our DFT code, 5 runs (60 to 61 atoms): 137 to 1,242 s each on 8 vCPUs (AMD EPYC, Intel Xeon).", "HSE06 band edges of the host in our DFT code, 2 runs (20 atoms): 23 to 29 s each on 16 vCPUs (AMD EPYC).", "HSE06 relaxation of the host's own cell in our DFT code (20 atoms): 162 s on 8 vCPUs (Intel Xeon).", "DD-RSH-CAM single point, with a search for lower states, in our DFT code (60 atoms): 320 s on 8 vCPUs (Intel Xeon).", "DD-RSH-CAM relaxation, with a search for lower states, in our DFT code, 5 runs (60 to 61 atoms): 221 to 1,112 s each on 8 vCPUs (AMD EPYC, Intel Xeon).", "DD-RSH-CAM band edges of the host in our DFT code, 2 runs (20 atoms): 34 to 42 s each on 16 vCPUs (AMD EPYC).", "DD-RSH-CAM relaxation of the host's own cell in our DFT code (20 atoms): 129 s on 8 vCPUs (AMD EPYC).", "HSE06 single point of a reference in our DFT code (1 atoms): 5 s on 8 vCPUs (AMD EPYC).", "r²SCAN+rVV10 single point, with a search for lower states, in our DFT code, 4 runs (60 to 61 atoms): 52 to 124 s each on 8 vCPUs (AMD EPYC, Intel Xeon).", "r²SCAN+rVV10 single point of a reference in our DFT code (1 atoms): 7 s on 8 vCPUs (Intel Xeon)."]}